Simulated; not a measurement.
{"formula": "Sc2Zr", "space_group": "C2/c", "property": "electric field gradients and quadrupole couplings", "method": {"name": "r²SCAN", "program": "dft", "known_error": "In our tests on 74 crystals, none a known magnet or with a U, 83 quadrupole couplings lay typically 10% from the measured ones, but small ones can be far off, and in four salts with nearly degenerate d orbitals Fe's Mössbauer splittings were mostly 1.6 to 3 times too large."}, "notes": ["The gradients are for atoms at rest. Vzz is the tensor's principal value of largest size. A coupling is the size of eQVzz/h, for the isotope's tabulated quadrupole moment Q (Stone, IAEA, INDC(NDS)-0833, 2021).", "The gradients are those of the magnetic state, whose order, uneven filling of the orbitals or slight distortion can give a site a gradient or an asymmetry that the structure's symmetry forbids. Where it makes a site's atoms differ, the largest is given. An NQR line leaves out the hyperfine field of that order, which would split it."], "caution": "Some of these results are doubtful; see the notes after them.", "values": {"sites": {"Sc": {"Vzz_1e21_V_per_m2": 2.04, "asymmetry": 0.14, "Vzz_axis": "at 44° to its shortest bond (to Sc)", "isotope": "45Sc", "quadrupole_coupling_size_MHz": 10.9, "highest_NQR_line_MHz": 2.32}, "Zr": {"Vzz_1e21_V_per_m2": 3.86, "asymmetry": 0.52, "isotope": "91Zr", "quadrupole_coupling_size_MHz": 16.4, "highest_NQR_line_MHz": 4.71}}}, "structure": {"cell": {"a": 9.873, "b": 5.731, "c": 6.059, "beta": 122.26}, "sites": [["Sc", "8f", 0.1657, 0.0869, 0.2383], ["Zr", "4e", 0, 0.5766, 0.25]], "relaxed_in": "r²SCAN", "starting_structure": "a calculated one from the Open Quantum Materials Database"}, "ground_state": {"method": "r²SCAN", "program": "dft", "energy_above_hull_meV_per_atom": 18, "magnetic_order": "antiferromagnetic", "kind_of_order_is_decided_in_this_method": false}, "notes_on_the_results": {"notes": ["Among the atoms of Sc, Vzz lies along 2 different directions.", "At Zr, a coarser mesh of k-points may change the gradient by up to a quarter, or by 0.04 × 10²¹ V/m² where it is small.", "The remaining notes are on the crystal's structure and ground state.", "Another structure of this formula, one from the Materials Project in space group C2/m, lies 13 meV per atom below the crystal.", "The magnetic order is undecided, since the lowest states are too close to rank with confidence. DFT often gives a metal weak moments that the real one lacks, so this one's may not be real."]}, "run_times": {"this_property": ["r²SCAN single point with electric field gradients, 2 runs (6 atoms, spin-polarised): 2.0 min (11×11×11 k-mesh) and 4.1 min (2,925 k-points) on 16 vCPUs (AMD EPYC)."]}}